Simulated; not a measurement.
{"formula": "CsMgBr3", "space_group": "P6_3/mmc", "property": "infrared spectrum", "method": {"name": "r²SCAN+rVV10, from the harmonic vibrations at Γ and the Born charges, with the response to a field in r²SCAN", "program": "dft", "known_error": "In our tests of r²SCAN on 200 measured infrared and Raman lines of 41 crystals, half of the frequencies were within 1.6% and nine in ten within 7%, soft ones worst, but no intensity was compared with a measurement."}, "notes": ["By symmetry, the optical modes are A1g + E1g + 3E2g, seen in Raman spectra alone; 2A2u + 3E1u, seen in infrared spectra alone; and A2g + 2B1g + B1u + 2B2u + 2E2u, seen in neither.", "Only a few kinds of bond are examined in naming a mode's motion, so it may also stretch others.", "The lines are at their harmonic, transverse frequencies. Stability away from Γ wasn't calculated. Intensities are areas, averaged over directions and for a mole of the formula as it's written. A relative one has the largest as 100, and is null where symmetry forbids the line. Brackets give the direction of the field that is absorbed. Only the main shares of the kinetic energy are given.", "The remaining notes are on the crystal's structure and ground state.", "The gap of a halide in r²SCAN+rVV10 is typically 25 to 35% too narrow, by our tests."], "caution": "Some of these results are doubtful; see the notes after them.", "values": {"infrared_active_lines": 5, "strongest_line_cm-1": 265, "its_intensity_km_per_mol": 335, "total_intensity_km_per_mol": 690, "highest_polar_longitudinal_frequency_cm-1": 298, "lines": [{"frequency_cm-1": 38, "symmetry": "B1g", "relative_intensity": null, "raman_active": false, "kinetic_energy": "Cs 100%"}, {"frequency_cm-1": 41, "symmetry": "A2u (∥ c)", "relative_intensity": 5, "raman_active": false, "kinetic_energy": "Cs 67%, Br 30%"}, {"frequency_cm-1": 44, "symmetry": "A2g", "relative_intensity": null, "raman_active": false, "kinetic_energy": "Br 100%"}, {"frequency_cm-1": 47, "symmetry": "E2g", "relative_intensity": null, "raman_active": true, "kinetic_energy": "Cs 87%"}, {"frequency_cm-1": 61, "symmetry": "E1u (⊥ c)", "relative_intensity": 15, "raman_active": false, "kinetic_energy": "Cs 65%, Br 32%"}, {"frequency_cm-1": 72, "symmetry": "B1u", "relative_intensity": null, "raman_active": false, "kinetic_energy": "Br 100%"}, {"frequency_cm-1": 79, "symmetry": "E1g", "relative_intensity": null, "raman_active": true, "kinetic_energy": "Br 100%"}, {"frequency_cm-1": 86, "symmetry": "E2g", "relative_intensity": null, "raman_active": true, "kinetic_energy": "Br 88%"}, {"frequency_cm-1": 94, "symmetry": "E2u", "relative_intensity": null, "raman_active": false, "kinetic_energy": "Br 85%"}, {"frequency_cm-1": 108, "symmetry": "E1u (⊥ c)", "relative_intensity": 2, "raman_active": false, "kinetic_energy": "Br 96%"}, {"frequency_cm-1": 118, "symmetry": "E2g", "relative_intensity": null, "raman_active": true, "kinetic_energy": "Br 99%"}, {"frequency_cm-1": 133, "symmetry": "B1g", "relative_intensity": null, "raman_active": false, "kinetic_energy": "Br 100%"}, {"frequency_cm-1": 142, "symmetry": "B2u", "relative_intensity": null, "raman_active": false, "kinetic_energy": "Br 97%"}, {"frequency_cm-1": 160, "symmetry": "A1g", "relative_intensity": null, "raman_active": true, "kinetic_energy": "Br 100%"}, {"frequency_cm-1": 188, "symmetry": "E2u", "relative_intensity": null, "raman_active": false, "kinetic_energy": "Mg 85%", "motion": "stretches Mg–Br"}, {"frequency_cm-1": 208, "symmetry": "A2u (∥ c)", "relative_intensity": 84, "raman_active": false, "kinetic_energy": "Mg 91%", "motion": "stretches Mg–Br"}, {"frequency_cm-1": 265, "symmetry": "E1u (⊥ c)", "relative_intensity": 100, "raman_active": false, "kinetic_energy": "Mg 89%", "motion": "stretches Mg–Br"}, {"frequency_cm-1": 336, "symmetry": "B2u", "relative_intensity": null, "raman_active": false, "kinetic_energy": "Mg 97%", "motion": "stretches Mg–Br"}]}, "structure": {"cell": {"a": 7.551, "c": 6.447}, "sites": [["Cs", "2c", "1/3", "2/3", 0.25], ["Mg", "2a", 0, 0, 0], ["Br", "6h", 0.8379, 0.6758, 0.25]], "relaxed_in": "r²SCAN+rVV10", "starting_structure": "a calculated one from the Materials Project"}, "ground_state": {"method": "r²SCAN+rVV10", "program": "dft", "energy_above_hull_meV_per_atom": 0, "magnetic_order": "none"}, "notes_on_the_results": {"notes": ["The second strongest line, at 208 cm⁻¹, is 84% as strong as the strongest, so a small error could make them change places.", "The Born charges, as means over directions and each element's atoms, are 1.37 for Cs, 2.03 for Mg and −1.13 for Br.", "The remaining notes are on the crystal's structure and ground state.", "Learned potentials relaxed some other structures of this formula and put them higher, and DFT didn't calculate them, so one may still be lower."]}, "run_times": {"this_property": ["r²SCAN+rVV10 finite-difference Γ-point phonons with their ground state (10 atoms, 36 k-points): 19 s on 16 vCPUs (AMD EPYC).", "r²SCAN DFPT permittivity and Born charges with their ground state (10 atoms, 36 k-points, further k-points of its own for the field's response): 32 s on 4 vCPUs (AMD EPYC).", "Together these used 7.2 vCPU-minutes."]}}